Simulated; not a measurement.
{"formula": "NaPbYF6", "space_group": "P4_2nm", "property": "band gap", "method": {"name": "HSE06, without phonons or spin–orbit coupling, but for the values that name the coupling", "program": "dft", "known_error": "In our tests on ten halides of Tl or Pb, HSE06 without spin–orbit coupling missed the measured gap by 0.3 eV on average, either way."}, "notes": ["The change that spin–orbit coupling makes to the gap is from HSE06 made self-consistent with it.", "In our tests on five halides of Tl or Pb, HSE06's gap with the coupling was 0.4 to 1.0 eV narrower than the measured one."], "values": {"band_gap_eV": 6.59, "gap_type": "direct", "valence_top_at": "R", "conduction_bottom_at": "R", "least_direct_gap_eV": 6.59, "band_gap_with_spin_orbit_eV": 6.04, "least_direct_gap_with_spin_orbit_eV": 6.04}, "structure": {"cell": {"a": 5.311, "c": 10.969}, "sites": [["Na", "2a", 0, 0, 0], ["Pb", "2a", 0, 0, 0.3312], ["Y", "2a", 0, 0, 0.6645], ["F", "4c", 0.1796, 0.1796, 0.8216], ["F", "4c", 0.1955, 0.1955, 0.5188], ["F", "4c", 0.2082, 0.2082, 0.1624]], "relaxed_in": "r²SCAN", "starting_structure": "a calculated one from the Alexandria database"}, "ground_state": {"method": "r²SCAN", "program": "dft", "energy_above_hull_meV_per_atom": 98, "band_gap_eV": 5.67, "band_gap_with_spin_orbit_eV": 5.11, "magnetic_order": "none"}, "run_times": {"this_property": ["HSE06 single point with band energies, 2 runs (18 atoms, 16 k-points, bands at 3 k-points): 20 to 22 s each on 16 vCPUs (Intel Xeon).", "HSE06+SOC single point with band energies (18 atoms, 16 k-points, bands at 3 k-points): 71 s on 32 vCPUs (Intel Xeon).", "Together these used 49 vCPU-minutes."]}}